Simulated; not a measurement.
{"formula": "NiPd9Sn2", "space_group": "P4/mmm", "property": "relaxed structure and formation energy", "method": {"name": "r²SCAN", "program": "dft", "known_error": "On magnetic metals in our tests, it missed measured formation enthalpies by 0.08 eV per atom and volumes by 2% on average. Its competing phases and elements may have used any of our builds. Put on one zero, their energies agreed within 0.13 meV per atom in nine of ten, but about one magnetic run in fifty ended in another state."}, "notes": ["A learned potential took the relaxation's first steps, and DFT finished it. No distortion of lower symmetry was looked for, except any that an order of spins or orbitals brings, so the crystal may be unstable against one.", "The values with spin–orbit coupling rest on a further run, with no atom moved and the spins started along c. All the others leave it out.", "The hull is built from a list of measured and predicted phases of these elements, in the same method. Most of those were relaxed by a learned potential and then loosely by DFT, which in a few left the potential's cell as it was.", "In our tests the cohesive energies of 22 transition metals missed by 0.4 eV per atom on average, and a compound carries its elements' errors in proportion.", "The states at the Fermi level are averaged over about 0.1 eV.", "A label such as Pd1 counts that element's sites, in the structure's order.", "Our list of phases has no other structure of this formula, so none was compared.", "r²SCAN puts grey tin, the reference for Sn, about 0.1 eV per atom too far below white tin, the metal (against the real difference in Mehl et al., arXiv:2010.07168). So a metal's formation energy can be about 0.1 eV too high for each Sn atom, as our fit to measured intermetallics also finds, with a wide scatter. That changes its energy above the hull only where elemental Sn is a competing phase.", "r²SCAN can give a metal moments that are too large, or that the real one lacks, and can choose the wrong order."], "caution": "Some of these results are doubtful; see the notes after them.", "structure": {"cell": {"a": 3.974, "c": 11.724}, "sites": [["Ni", "1a", 0, 0, 0], ["Pd", "1c", 0.5, 0.5, 0], ["Pd", "2e", 0, 0.5, 0.5], ["Pd", "2h", 0.5, 0.5, 0.3295], ["Pd", "4i", 0, 0.5, 0.1573], ["Sn", "2g", 0, 0, 0.3266]], "relaxed_in": "r²SCAN", "before_relaxation": {"source": "a calculated one from the Alexandria database", "space_group": "P4/mmm", "cell": {"a": 4.014, "c": 11.81}, "sites": [["Ni", "1a", 0, 0, 0], ["Pd", "1c", 0.5, 0.5, 0], ["Pd", "2e", 0, 0.5, 0.5], ["Pd", "2h", 0.5, 0.5, 0.3289], ["Pd", "4i", 0, 0.5, 0.1574], ["Sn", "2g", 0, 0, 0.3264]]}}, "values": {"formation_energy_eV_per_atom": -0.3, "energy_above_hull_meV_per_atom": 49, "cohesive_energy_eV_per_atom": 4.31, "band_gap_eV": 0.0, "states_at_fermi_level_per_eV_per_atom": 0.66, "unenhanced_sommerfeld_coefficient_mJ_per_K2_per_mol_of_atoms": 1.56, "density_g_per_cm3": 11.25, "volume_Å3_per_atom": 15.43, "magnetic_order": "ferromagnetic", "kind_of_order_is_decided_in_this_method": false, "net_moment_μB_per_formula_unit": 2.14, "formation_energy_with_spin_orbit_eV_per_atom": -0.296, "band_gap_with_spin_orbit_eV": 0.0, "states_at_fermi_level_with_spin_orbit_per_eV_per_atom": 0.68, "dimensions_of_bonding": 3, "is_polar": false, "nearest_neighbours_Å": {"Ni–Pd": 2.71, "Pd–Pd": 2.71, "Pd–Sn": 2.81}, "neighbours": {"Ni": "12 Pd (8 at 2.71 and 4 at 2.81 Å) [cuboctahedron]", "Pd1": "8 Pd at 2.71 Å and 4 Ni at 2.81 Å [cuboctahedron]", "Pd2": "8 Pd (4 at 2.81 and 4 at 2.82 Å) and 4 Sn at 2.84 Å [cuboctahedron]", "Pd3": "4 Sn at 2.81 Å and 8 Pd (4 at 2.82 and 4 at 2.83 Å) [cuboctahedron]", "Pd4": "2 Ni at 2.71 Å, 8 Pd (2 at 2.71, 4 at 2.81 and 2 at 2.83 Å) and 2 Sn at 2.81 Å [cuboctahedron]", "Sn": "12 Pd (8 at 2.81 and 4 at 2.84 Å) [cuboctahedron]"}, "shortest_distances_of_other_pairs_Å": {"Ni–Sn": 3.83, "Ni–Ni": 3.97, "Sn–Sn": 3.97}, "lowest_mixture_of_other_formulas": [{"formula": "Pd5Sn", "space_group": "Cmme", "share_of_atoms": 0.75, "formation_energy_eV_per_atom": -0.353, "structure_is_by_analogy": true}, {"formula": "Pd3Sn", "space_group": "Pm-3m", "share_of_atoms": 0.167, "formation_energy_eV_per_atom": -0.5, "structure_is_from": "the Materials Project"}, {"formula": "Ni", "share_of_atoms": 0.083}], "energy_above_that_mixture_meV_per_atom": 49}, "notes_on_the_results": {"notes": ["The formation energy is relative to ferromagnetic fcc Ni, fcc Pd (ferromagnetic in r²SCAN, unlike the real metal; the moments lower that metal by about 10 meV per Pd atom) and grey Sn.", "The magnetic order is undecided, since the lowest states are too close to rank with confidence.", "A distortion to a lower symmetry strains the crystal by up to 0.5% and shifts atoms by up to 0.03 Å, which is averaged out in the structure that is given."]}, "run_times": {"relaxation_and_ground_state": ["The learned potential PET-OMat, first guess at the structure, which DFT may not use (12 atoms): 7 s on 4 vCPUs (Intel Xeon).", "r²SCAN single point, 5 runs (12 atoms, spin-polarised): from 90 s (50 k-points) to 4.3 min (256 k-points, light settings) on 4 vCPUs (Intel Xeon), summing to 14 min.", "r²SCAN single point, 4 runs (spin-polarised): from 26 s (24 atoms, 100 k-points, light settings) to 84 s (12 atoms, 486 k-points) on 16 vCPUs (Intel Xeon), summing to 3.6 min.", "r²SCAN relaxation (12 atoms, 196 k-points, spin-polarised, 5 steps): 2.2 min on 16 vCPUs (Intel Xeon).", "r²SCAN single point (12 atoms, 243 k-points, light settings): 26 s on 4 vCPUs (Intel Xeon).", "r²SCAN single point, 6 runs (spin-polarised): from 58 s (24 atoms, 128 k-points, light settings) to 2.5 min (24 atoms, 280 k-points) on 16 vCPUs (Intel Xeon), summing to 9.5 min.", "r²SCAN relaxation, 3 runs (24 atoms, spin-polarised): from 71 s (280 k-points, 4 steps) to 3.6 min (280 k-points, 5 steps) on 16 vCPUs, summing to 6.6 min.", "r²SCAN single point with band energies (12 atoms, 486 k-points, bands at 216 k-points, spin-polarised): 1.9 min on 16 vCPUs (Intel Xeon).", "r²SCAN single point with density of states (12 atoms, 96 k-points, 768-point k-mesh for the density of states, spin-polarised): 52 s on 16 vCPUs (Intel Xeon).", "r²SCAN+SOC single point with density of states (12 atoms, 96 k-points, 768-point k-mesh for the density of states): 2.2 min on 16 vCPUs (Intel Xeon).", "Together these used 8.1 vCPU-hours."]}}